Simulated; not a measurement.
{"material": "In₀.₁₂₅Al₀.₃₁₂₅Ga₀.₅₆₂₅N/In₀.₁₈₇₅Al₀.₈₁₂₅N on GaN(10−10)", "family": "junctions of wurtzite nitrides and oxides", "design": {"substrate": "GaN", "face": "10-10", "first": "In0.125Al0.3125Ga0.5625N", "second": "In0.1875Al0.8125N"}, "junction": "In₀.₁₂₅Al₀.₃₁₂₅Ga₀.₅₆₂₅N/In₀.₁₈₇₅Al₀.₈₁₂₅N on GaN(10−10)", "substrate": "GaN", "face": "10-10", "method": "VASP 6.6.1, with our DFT code for larger cells. Each layer is strained to the substrate's lattice and relaxed in r²SCAN+rVV10. Its band edges are HSE06's, plus the shift that spin–orbit coupling gives the valence edge in r²SCAN. A superlattice of the two, relaxed in r²SCAN, lines them up. An alloy's conduction edge is the centre of its lowest unfolded valley. For the second layer, our DFT code then relaxed the small cell and several random ones of 256 atoms in r²SCAN+rVV10, under the same strain, and calculated their levels in HSE06. The random cells' mean edges take the place of the small cell's. They are lined up with that cell by the mean potential at their atoms. The two programs' energies are matched at the small cell's highest filled and lowest empty levels, and our DFT code's unfolded weights are scaled to match VASP's in the small cell. The superlattice, the spin–orbit shift and the structures that are shown are the small cell's.", "check_against_measurements": {"summary": "Against ten measured wurtzite junctions, all with GaN or ZnO as one side, changes in the barrier for holes were worse than predicting none. That comes from ScAlN on GaN, which missed a second-hand value (Jin et al., 2020, as quoted by Lonergan et al., 2026) by 0.79 eV. Our DFT code gives the same barrier within 0.01, and the cause is unchecked. Scandium was left out of these rules after that was seen. The other nine missed by 0.07 on average, where their measured barriers average only 0.11 and none is over 0.25, so they miss the bar too. Of four barriers for electrons, two came out at about half the measured value, and one at over twice it. Larger barriers are unchecked, and the gaps weren't scored.", "properties": {"barrier for electrons": {"bar": "missed, with only four measured junctions against the six needed, which were 0.18 eV off on barriers that average 0.33", "least_change_taken_as_resolved": "0.35 eV"}, "barrier for holes": {"bar": "missed, with an error in a change of 0.25 eV, or 0.09 without one junction with scandium, where predicting no change has 0.17 and the bar is half of that", "least_change_taken_as_resolved": "0.35 eV"}}, "failed": {"barrier for holes, counting one junction with scandium, which was then left out of the family": "an error in a change of 0.25 eV, against a bar of 0.09 and 0.17 for predicting no change"}}, "limits": "The atoms are at rest and the interfaces abrupt. Each layer is taken as coherent and uniform, whether or not it could be grown so. This method's gaps are mostly too small, by up to about 0.3 eV in cubic III–V compounds, 0.5 in cubic II–VI ones and 0.9 in ZnO, so it can close a narrow gap that is really open. In the second layer, the small cell lines indium up in a chain, which tends to lift and split its top valence levels. That is why the edges are from larger cells. The splitting and the structures that are shown, the superlattice's too, have the chain, and aren't the random alloy's. The random cells' standard errors are only from the scatter between them, and their edges aren't known to have converged with their size. In the second layer, the highest level of some random cells is a tail state with little of Γ's weight, and their band itself lies lower. The alloy of the first layer has only its small cell. An alloy's small cell can split its top valence bands without any strain, which lifts its valence edge. The small cell also mixes the valleys, so the conduction edge can lie 0.3 eV or more above the cell's lowest level, and is then uncertain by about 0.1. The check against measurements was made without the larger cells, so it doesn't test that step.", "definition": "A barrier is the step in energy that a carrier meets in passing from the first layer into the second, as the mean of the superlattice's two interfaces. For electrons it is the second layer's conduction edge less the first's, and for holes the first layer's valence edge less the second's.", "barriers_eV": {"HSE06": {"electrons": 0.203, "holes": 0.359}, "HSE06 with spin–orbit coupling": {"electrons": 0.203, "holes": 0.363}}, "alignment_as_calculated": "of type I, with both carriers in the first layer, though its smaller barrier is near enough to zero for the method's error to change the type", "first_layer": {"material": "In0.125Al0.3125Ga0.5625N", "cell": "one special quasirandom structure of 32 atoms", "unstrained_a_by_Vegards_law_A": 3.202, "mean_strain_in_plane_percent": -0.32, "strain_along_growth_axis_percent": 0.31, "mean_tensile_stress_in_plane_GPa": -1.4, "mean_bond_lengths_A": {"Al–N": 1.908, "Ga–N": 1.95, "In–N": 2.093}, "band_gap_eV": {"HSE06": 3.237, "HSE06 with spin–orbit coupling": 3.237}, "HSE06_valleys_above_conduction_edge_eV": {"Γ": [0.0], "U": [1.98, 2.06, 2.03], "K": [2.8], "M": [2.86, 3.0, 2.84]}, "r2SCAN_splitting_of_top_two_valence_bands_by_strain_and_the_cells_low_symmetry_eV": 0.144, "structure_before_relaxing": {"cell_A": [[10.362, 0.0, 0.0], [0.0, 6.364, 0.0], [0.0, -3.182, 5.557]], "symbols": ["In", "N", "Al", "N", "Al", "N", "Al", "N", "Ga", "N", "Al", "N", "Ga", "N", "Ga", "N", "Ga", "N", "Ga", "N", "Ga", "N", "Ga", "N", "Ga", "N", "In", "N", "Ga", "N", "Al", "N"], "positions_A": [[1.295, 0.0, 1.852], [3.238, 0.0, 1.852], [3.886, 1.591, 0.926], [0.648, 1.591, 0.926], [1.295, -1.591, 4.631], [3.238, -1.591, 4.631], [3.886, 0.0, 3.705], [0.648, 0.0, 3.705], [1.295, 3.182, 1.852], [3.238, 3.182, 1.852], [3.886, 4.773, 0.926], [0.648, 4.773, 0.926], [1.295, 1.591, 4.631], [3.238, 1.591, 4.631], [3.886, 3.182, 3.705], [0.648, 3.182, 3.705], [6.476, 0.0, 1.852], [8.419, 0.0, 1.852], [9.067, 1.591, 0.926], [5.829, 1.591, 0.926], [6.476, -1.591, 4.631], [8.419, -1.591, 4.631], [9.067, 0.0, 3.705], [5.829, 0.0, 3.705], [6.476, 3.182, 1.852], [8.419, 3.182, 1.852], [9.067, 4.773, 0.926], [5.829, 4.773, 0.926], [6.476, 1.591, 4.631], [8.419, 1.591, 4.631], [9.067, 3.182, 3.705], [5.829, 3.182, 3.705]]}, "structure_after_relaxing": {"cell_A": [[10.362, 0.0, 0.0], [0.0, 6.364, 0.0], [0.0, -3.182, 5.563]], "symbols": ["In", "N", "Al", "N", "Al", "N", "Al", "N", "Ga", "N", "Al", "N", "Ga", "N", "Ga", "N", "Ga", "N", "Ga", "N", "Ga", "N", "Ga", "N", "Ga", "N", "In", "N", "Ga", "N", "Al", "N"], "positions_A": [[1.36, 0.034, 1.881], [3.484, -0.001, 1.86], [3.908, 1.596, 0.905], [0.613, 1.687, 0.832], [1.275, -1.583, 4.644], [3.204, -1.555, 4.662], [3.908, -0.016, 3.724], [0.613, -0.029, 3.837], [1.334, 3.166, 1.857], [3.302, 3.168, 1.818], [3.916, 4.756, 0.916], [0.775, 4.688, 0.871], [1.336, 1.586, 4.623], [3.304, 1.55, 4.648], [3.863, 3.192, 3.711], [0.638, 3.215, 3.722], [6.404, 0.014, 1.865], [8.354, 0.101, 1.919], [9.025, 1.608, 0.926], [5.791, 1.6, 0.899], [6.469, -1.598, 4.635], [8.426, -1.635, 4.617], [9.024, 0.008, 3.722], [5.79, -0.016, 3.724], [6.433, 3.163, 1.868], [8.37, 3.091, 1.967], [9.037, 4.765, 0.916], [5.819, 4.76, 0.914], [6.431, 1.592, 4.613], [8.368, 1.637, 4.504], [9.057, 3.176, 3.703], [5.799, 3.193, 3.709]]}}, "second_layer": {"material": "In0.1875Al0.8125N", "cell": "one special quasirandom structure of 32 atoms, and 12 random cells of 256 for its edges", "unstrained_a_by_Vegards_law_A": 3.184, "mean_strain_in_plane_percent": 0.66, "strain_along_growth_axis_percent": -0.38, "mean_tensile_stress_in_plane_GPa": 2.2, "mean_bond_lengths_A": {"Al–N": 1.912, "In–N": 2.106}, "band_gap_eV": {"HSE06": 3.8, "HSE06 with spin–orbit coupling": 3.803}, "standard_errors_of_the_random_cells_mean_eV": {"valence_edge": 0.019, "conduction_edge": 0.006, "gap": 0.023}, "small_cells_HSE06_valleys_above_its_own_conduction_edge_eV": {"Γ": [0.0], "U": [1.66, 1.72, 1.66], "K": [2.1], "M": [2.5, 2.56, 2.5]}, "small_cells_r2SCAN_splitting_of_top_two_valence_bands_by_strain_and_its_low_symmetry_eV": 0.304, "small_cells_own_highest_level_above_the_valence_edge_eV": 0.227, "structure_before_relaxing": {"cell_A": [[10.362, 0.0, 0.0], [0.0, 6.364, 0.0], [0.0, -3.182, 5.493]], "symbols": ["In", "N", "Al", "N", "Al", "N", "Al", "N", "In", "N", "Al", "N", "Al", "N", "In", "N", "Al", "N", "Al", "N", "Al", "N", "Al", "N", "Al", "N", "Al", "N", "Al", "N", "Al", "N"], "positions_A": [[1.295, 0.0, 1.831], [3.238, 0.0, 1.831], [3.886, 1.591, 0.916], [0.648, 1.591, 0.916], [1.295, -1.591, 4.578], [3.238, -1.591, 4.578], [3.886, 0.0, 3.662], [0.648, 0.0, 3.662], [1.295, 3.182, 1.831], [3.238, 3.182, 1.831], [3.886, 4.773, 0.916], [0.648, 4.773, 0.916], [1.295, 1.591, 4.578], [3.238, 1.591, 4.578], [3.886, 3.182, 3.662], [0.648, 3.182, 3.662], [6.476, 0.0, 1.831], [8.419, 0.0, 1.831], [9.067, 1.591, 0.916], [5.829, 1.591, 0.916], [6.476, -1.591, 4.578], [8.419, -1.591, 4.578], [9.067, 0.0, 3.662], [5.829, 0.0, 3.662], [6.476, 3.182, 1.831], [8.419, 3.182, 1.831], [9.067, 4.773, 0.916], [5.829, 4.773, 0.916], [6.476, 1.591, 4.578], [8.419, 1.591, 4.578], [9.067, 3.182, 3.662], [5.829, 3.182, 3.662]]}, "structure_after_relaxing": {"cell_A": [[10.362, 0.0, 0.0], [0.0, 6.364, 0.0], [0.0, -3.182, 5.494]], "symbols": ["In", "N", "Al", "N", "Al", "N", "Al", "N", "In", "N", "Al", "N", "Al", "N", "In", "N", "Al", "N", "Al", "N", "Al", "N", "Al", "N", "Al", "N", "Al", "N", "Al", "N", "Al", "N"], "positions_A": [[1.328, -0.0, 1.825], [3.49, -0.0, 1.828], [3.978, 1.603, 0.889], [0.466, 1.575, 0.777], [1.21, -1.573, 4.594], [3.155, -1.462, 4.664], [3.906, 0.0, 3.705], [0.558, 0.0, 3.787], [1.275, 3.182, 1.809], [3.412, 3.182, 1.688], [3.978, 4.761, 0.889], [0.467, 4.789, 0.777], [1.21, 1.573, 4.594], [3.155, 1.462, 4.664], [3.928, 3.182, 3.711], [0.587, 3.182, 3.804], [6.457, 0.0, 1.836], [8.383, -0.0, 1.844], [8.971, 1.584, 0.902], [5.898, 1.594, 0.894], [6.527, -1.576, 4.572], [8.409, -1.579, 4.567], [9.015, 0.0, 3.674], [5.844, 0.0, 3.684], [6.52, 3.182, 1.812], [8.43, 3.182, 1.83], [8.971, 4.78, 0.902], [5.898, 4.77, 0.894], [6.527, 1.576, 4.572], [8.409, 1.579, 4.567], [9.007, 3.182, 3.682], [6.061, 3.182, 3.664]]}}, "superlattice_before_relaxing": {"cell_A": [[10.362, 0.0, 0.0], [0.0, 6.364, 0.0], [0.0, 0.0, 22.114]], "symbols": ["In", "N", "Al", "N", "Al", "N", "Al", "N", "Ga", "N", "Al", "N", "Ga", "N", "Ga", "N", "Ga", "N", "Ga", "N", "Ga", "N", "Ga", "N", "Ga", "N", "In", "N", "Ga", "N", "Al", "N", "In", "N", "Al", "N", "Al", "N", "Al", "N", "Ga", "N", "Al", "N", "Ga", "N", "Ga", "N", "Ga", "N", "Ga", "N", "Ga", "N", "Ga", "N", "Ga", "N", "In", "N", "Ga", "N", "Al", "N", "In", "N", "Al", "N", "Al", "N", "Al", "N", "In", "N", "Al", "N", "Al", "N", "In", "N", "Al", "N", "Al", "N", "Al", "N", "Al", "N", "Al", "N", "Al", "N", "Al", "N", "Al", "N", "In", "N", "Al", "N", "Al", "N", "Al", "N", "In", "N", "Al", "N", "Al", "N", "In", "N", "Al", "N", "Al", "N", "Al", "N", "Al", "N", "Al", "N", "Al", "N", "Al", "N", "Al", "N"], "positions_A": [[1.36, 0.034, 1.881], [3.484, 6.363, 1.86], [3.908, 1.596, 0.905], [0.613, 1.687, 0.832], [1.275, 4.781, 4.644], [3.204, 4.809, 4.662], [3.908, 6.348, 3.724], [0.613, 6.335, 3.837], [1.334, 3.166, 1.857], [3.302, 3.168, 1.818], [3.916, 4.756, 0.916], [0.775, 4.688, 0.871], [1.336, 1.586, 4.623], [3.304, 1.55, 4.648], [3.863, 3.192, 3.711], [0.638, 3.215, 3.722], [6.404, 0.014, 1.865], [8.354, 0.101, 1.919], [9.025, 1.608, 0.926], [5.791, 1.6, 0.899], [6.469, 4.766, 4.635], [8.426, 4.729, 4.617], [9.024, 0.008, 3.722], [5.79, 6.348, 3.724], [6.433, 3.163, 1.868], [8.37, 3.091, 1.967], [9.037, 4.765, 0.916], [5.819, 4.76, 0.914], [6.431, 1.592, 4.613], [8.368, 1.637, 4.504], [9.057, 3.176, 3.703], [5.799, 3.193, 3.709], [1.36, 3.216, 7.444], [3.484, 3.181, 7.423], [3.908, 4.778, 6.469], [0.613, 4.869, 6.395], [1.275, 1.599, 10.207], [3.204, 1.627, 10.225], [3.908, 3.166, 9.288], [0.613, 3.153, 9.4], [1.334, 6.348, 7.42], [3.302, 6.35, 7.381], [3.916, 1.574, 6.48], [0.775, 1.506, 6.434], [1.336, 4.768, 10.186], [3.304, 4.732, 10.212], [3.863, 0.01, 9.275], [0.638, 0.033, 9.286], [6.404, 3.196, 7.428], [8.354, 3.283, 7.482], [9.025, 4.79, 6.49], [5.791, 4.782, 6.462], [6.469, 1.584, 10.198], [8.426, 1.547, 10.18], [9.024, 3.19, 9.286], [5.79, 3.166, 9.288], [6.433, 6.345, 7.431], [8.37, 6.273, 7.53], [9.037, 1.583, 6.479], [5.819, 1.578, 6.477], [6.431, 4.774, 10.177], [8.368, 4.819, 10.067], [9.057, 6.358, 9.266], [5.799, 0.011, 9.272], [1.328, 6.364, 12.952], [3.49, 0.0, 12.954], [3.978, 1.603, 12.015], [0.466, 1.575, 11.904], [1.21, 4.791, 15.721], [3.155, 4.902, 15.79], [3.906, 0.0, 14.832], [0.558, 0.0, 14.914], [1.275, 3.182, 12.935], [3.412, 3.182, 12.814], [3.978, 4.761, 12.015], [0.467, 4.789, 11.904], [1.21, 1.573, 15.721], [3.155, 1.462, 15.79], [3.928, 3.182, 14.837], [0.587, 3.182, 14.93], [6.457, 0.0, 12.963], [8.383, 0.0, 12.971], [8.971, 1.584, 12.029], [5.898, 1.594, 12.021], [6.527, 4.788, 15.699], [8.409, 4.785, 15.693], [9.015, 0.0, 14.8], [5.844, 0.0, 14.81], [6.52, 3.182, 12.939], [8.43, 3.182, 12.956], [8.971, 4.78, 12.029], [5.898, 4.77, 12.021], [6.527, 1.576, 15.699], [8.409, 1.579, 15.693], [9.007, 3.182, 14.809], [6.061, 3.182, 14.791], [1.328, 3.182, 18.445], [3.49, 3.182, 18.448], [3.978, 4.785, 17.509], [0.466, 4.757, 17.398], [1.21, 1.609, 21.215], [3.155, 1.72, 21.284], [3.906, 3.182, 20.326], [0.558, 3.182, 20.408], [1.275, 6.364, 18.429], [3.412, 0.0, 18.308], [3.978, 1.579, 17.509], [0.467, 1.607, 17.398], [1.21, 4.755, 21.215], [3.155, 4.644, 21.284], [3.928, 0.0, 20.331], [0.587, 0.0, 20.424], [6.457, 3.182, 18.457], [8.383, 3.182, 18.464], [8.971, 4.766, 17.523], [5.898, 4.776, 17.514], [6.527, 1.606, 21.193], [8.409, 1.603, 21.187], [9.015, 3.182, 20.294], [5.844, 3.182, 20.304], [6.52, 0.0, 18.433], [8.43, 0.0, 18.45], [8.971, 1.598, 17.523], [5.898, 1.588, 17.514], [6.527, 4.758, 21.193], [8.409, 4.761, 21.187], [9.007, 0.0, 20.302], [6.061, 0.0, 20.285]]}, "superlattice_after_relaxing": {"cell_A": [[10.362, 0.0, 0.0], [0.0, 6.364, 0.0], [0.0, 0.0, 22.114]], "symbols": ["In", "N", "Al", "N", "Al", "N", "Al", "N", "Ga", "N", "Al", "N", "Ga", "N", "Ga", "N", "Ga", "N", "Ga", "N", "Ga", "N", "Ga", "N", "Ga", "N", "In", "N", "Ga", "N", "Al", "N", "In", "N", "Al", "N", "Al", "N", "Al", "N", "Ga", "N", "Al", "N", "Ga", "N", "Ga", "N", "Ga", "N", "Ga", "N", "Ga", "N", "Ga", "N", "Ga", "N", "In", "N", "Ga", "N", "Al", "N", "In", "N", "Al", "N", "Al", "N", "Al", "N", "In", "N", "Al", "N", "Al", "N", "In", "N", "Al", "N", "Al", "N", "Al", "N", "Al", "N", "Al", "N", "Al", "N", "Al", "N", "Al", "N", "In", "N", "Al", "N", "Al", "N", "Al", "N", "In", "N", "Al", "N", "Al", "N", "In", "N", "Al", "N", "Al", "N", "Al", "N", "Al", "N", "Al", "N", "Al", "N", "Al", "N", "Al", "N"], "positions_A": [[1.36, 0.027, 1.873], [3.495, 6.365, 1.865], [3.914, 1.627, 0.952], [0.592, 1.71, 0.902], [1.278, 4.785, 4.648], [3.21, 4.814, 4.671], [3.912, 6.35, 3.732], [0.621, 6.333, 3.833], [1.334, 3.179, 1.902], [3.311, 3.175, 1.878], [3.915, 4.735, 0.946], [0.771, 4.671, 0.882], [1.334, 1.587, 4.624], [3.31, 1.547, 4.66], [3.872, 3.192, 3.746], [0.636, 3.221, 3.746], [6.4, 0.014, 1.832], [8.354, 0.093, 1.902], [9.011, 1.624, 0.928], [5.807, 1.607, 0.832], [6.476, 4.77, 4.632], [8.43, 4.733, 4.634], [9.03, 0.005, 3.72], [5.797, 6.35, 3.707], [6.431, 3.172, 1.847], [8.363, 3.107, 1.975], [9.033, 4.759, 0.874], [5.833, 4.761, 0.832], [6.445, 1.592, 4.61], [8.382, 1.634, 4.524], [9.056, 3.18, 3.715], [5.809, 3.194, 3.7], [1.363, 3.215, 7.438], [3.492, 3.182, 7.421], [3.915, 4.779, 6.468], [0.614, 4.864, 6.39], [1.266, 1.566, 10.157], [3.212, 1.609, 10.19], [3.898, 3.174, 9.286], [0.627, 3.149, 9.393], [1.337, 6.349, 7.392], [3.311, 6.351, 7.364], [3.928, 1.575, 6.482], [0.766, 1.51, 6.427], [1.278, 4.797, 10.171], [3.273, 4.749, 10.195], [3.861, 0.0, 9.248], [0.632, 0.031, 9.22], [6.409, 3.201, 7.45], [8.361, 3.291, 7.544], [9.029, 4.785, 6.515], [5.798, 4.78, 6.465], [6.478, 1.582, 10.208], [8.42, 1.54, 10.217], [9.034, 3.2, 9.364], [5.79, 3.179, 9.32], [6.438, 6.34, 7.445], [8.37, 6.254, 7.577], [9.027, 1.58, 6.522], [5.834, 1.579, 6.485], [6.475, 4.778, 10.217], [8.42, 4.822, 10.262], [9.057, 6.343, 9.321], [5.806, -0.002, 9.293], [1.33, 6.368, 12.958], [3.48, -0.002, 12.944], [3.972, 1.576, 11.964], [0.483, 1.544, 11.833], [1.215, 4.789, 15.72], [3.158, 4.893, 15.777], [3.905, -0.002, 14.822], [0.556, 0.0, 14.918], [1.252, 3.168, 12.894], [3.386, 3.179, 12.73], [3.984, 4.783, 11.977], [0.464, 4.808, 11.894], [1.217, 1.571, 15.721], [3.158, 1.468, 15.774], [3.911, 3.181, 14.774], [0.593, 3.178, 14.915], [6.458, 0.0, 12.994], [8.386, 0.004, 12.992], [8.983, 1.565, 12.031], [5.877, 1.59, 12.089], [6.517, 4.784, 15.7], [8.405, 4.78, 15.683], [9.014, -0.0, 14.806], [5.839, -0.002, 14.825], [6.526, 3.176, 12.958], [8.443, 3.172, 12.953], [8.97, 4.792, 12.059], [5.884, 4.769, 12.099], [6.516, 1.576, 15.698], [8.404, 1.58, 15.679], [9.01, 3.178, 14.804], [6.049, 3.18, 14.798], [1.326, 3.18, 18.451], [3.482, 3.178, 18.447], [3.969, 4.784, 17.507], [0.47, 4.762, 17.404], [1.222, 1.645, 21.273], [3.148, 1.742, 21.317], [3.917, 3.175, 20.323], [0.551, 3.189, 20.422], [1.26, 6.364, 18.472], [3.398, -0.0, 18.32], [3.967, 1.577, 17.502], [0.474, 1.6, 17.403], [1.284, 4.728, 21.242], [3.198, 4.632, 21.29], [3.923, 0.019, 20.356], [0.587, 0.001, 20.509], [6.452, 3.177, 18.434], [8.38, 3.169, 18.414], [8.97, 4.766, 17.505], [5.89, 4.777, 17.512], [6.511, 1.613, 21.175], [8.407, 1.612, 21.151], [9.013, 3.173, 20.223], [5.838, 3.171, 20.27], [6.513, 0.005, 18.419], [8.43, 0.011, 18.414], [8.974, 1.596, 17.491], [5.885, 1.586, 17.505], [6.486, 4.756, 21.139], [8.356, 4.758, 20.985], [9.003, 0.013, 20.256], [6.047, 0.015, 20.262]]}, "run_times": ["r²SCAN+rVV10 relaxation of the 32-atom cell in our DFT code (32 atoms): 14 s on 16 vCPUs (Intel Xeon).", "HSE06 levels of the 32-atom cell in our DFT code (32 atoms): 29 s on 16 vCPUs (Intel Xeon).", "r²SCAN+rVV10 relaxation of a random cell of 256 atoms in our DFT code, 12 runs (256 atoms): 93 to 431 s each on 32 vCPUs (AMD EPYC, Intel Xeon).", "HSE06 levels of a random cell of 256 atoms in our DFT code, 6 runs (256 atoms): 80 to 295 s each on 32 vCPUs (AMD EPYC, Intel Xeon).", "HSE06 levels of a random cell of 256 atoms in our DFT code, 6 runs (256 atoms): 13 to 19 s each on one H100."]}